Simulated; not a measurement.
{"series": "Permittivity and gap: Ruddlesden–Popper Caₙ₊₁ZrₙO₃ₙ₊₁, as a (001) film at +2% biaxial strain", "what_changes": "n", "about": "These values are gathered from the members' own records, and the series may have further members that aren't given here. A pair of members is compared in the methods that have both. The methods disagree on it if two put it in opposite orders, each by more than any stated margin, and it's otherwise too close to tell if one is within that margin. Signs are counted likewise. A percentage is null where the mean size is within the margin. Agreement between methods doesn't show that they're right.", "quantities": [{"quantity": "1000 over the static permittivity normal to the film"}, {"quantity": "1000 over the mean static permittivity"}, {"quantity": "the permittivity between fields of ±1 MV/cm normal to the film", "methods_and_checks": ["DFT in VASP at 0 K, in small ordered cells, from structures that the learned potential PET-MAD proposed. Each functional has its own relaxations. For such cells it has no check against measurements."], "agreement": {"margin": 0.8, "all methods": {"on_each_pair's_order": {"agree": 6, "disagree": 0}}, "PBEsol against r²SCAN+rVV10": {"on_each_pair's_order": {"agree": 6, "disagree": 0}, "mean_difference": 1.27, "mean_absolute_difference_as_percent_of_the_mean_size": 6.2}, "LDA against r²SCAN+rVV10": {"on_each_pair's_order": {"agree": 6, "disagree": 0}, "mean_difference": 0.175, "mean_absolute_difference_as_percent_of_the_mean_size": 3.5}}}, {"quantity": "the gap, in eV", "methods_and_checks": ["DFT in VASP at 0 K, in small ordered cells, from structures that the learned potential PET-MAD proposed. Each functional has its own relaxations, but for the hybrids and any G₀W₀, which are on the r²SCAN+rVV10 structures. Of the checks against measurements that bear on such cells, HSE06 passed 1 and missed none, as the members' records say."], "agreement": {"margin": 0.02, "all methods": {"on_each_pair's_order": {"agree": 1, "disagree": 3, "too_close_to_tell": 2}}, "PBEsol against r²SCAN+rVV10": {"on_each_pair's_order": {"agree": 5, "disagree": 0, "too_close_to_tell": 1}, "mean_difference": -0.542, "mean_absolute_difference_as_percent_of_the_mean_size": 12.3}, "LDA against r²SCAN+rVV10": {"on_each_pair's_order": {"agree": 5, "disagree": 0, "too_close_to_tell": 1}, "mean_difference": -0.533, "mean_absolute_difference_as_percent_of_the_mean_size": 12.1}, "HSE06 against r²SCAN+rVV10": {"on_each_pair's_order": {"agree": 6, "disagree": 0}, "mean_difference": 1.11, "mean_absolute_difference_as_percent_of_the_mean_size": 25.2}, "dielectric-dependent hybrid against r²SCAN+rVV10": {"on_each_pair's_order": {"agree": 2, "disagree": 3, "too_close_to_tell": 1}, "mean_difference": 1.65, "mean_absolute_difference_as_percent_of_the_mean_size": 37.4}}}]}